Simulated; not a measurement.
{"formula": "K2NaMnF6", "space_group": "I4/mmm", "property": "magnetic ground state among collinear orders", "method": {"name": "r²SCAN+U (U = 1.7 eV on Mn)", "program": "dft", "known_error": "On oxides and halides with a U in our tests, it told rightly whether a magnet has a net moment or is an antiferromagnet in 158 of 184, missed measured ordered moments by 0.3 μB on average, and gave an order to 10 of 11 that really have none. Its competing phases and elements may have used one too. Put on one zero, their energies agreed within 0.13 meV per atom in nine of ten, but about one magnetic run in fifty ended in another state."}, "notes": ["The moments are spins alone, and a site's is that within a sphere whose radius is about 0.4 of its atom's shortest bond.", "A label such as F1 counts that element's sites, in the structure's order.", "In our tests on five chlorides and bromides, the gap in r²SCAN with a U was up to 1.5 eV too narrow. We have tested no fluoride, whose gap may be several eV too narrow."], "caution": "Some of these results are doubtful; see the notes after them.", "values": {"magnetic_order": "ferromagnetic", "kind_of_order_is_decided_in_this_method": false, "net_moment_μB_per_formula_unit": 4.0, "magnetisation_T": 0.33, "site_moments_μB": {"Mn": 3.29, "F1": 0.06}, "list_of_orders": [{"order": "parallel spins", "energy_meV_per_magnetic_atom": 0}, {"order": "spins opposed in all of the Mn–Mn pairs at 5.76 Å and half at 5.91 Å", "energy_meV_per_magnetic_atom": 0.0}, {"order": "spins opposed in half of the Mn–Mn pairs at 5.76 Å and half at 5.91 Å", "energy_meV_per_magnetic_atom": 0.2}, {"order": "spins opposed in none of the Mn–Mn pairs at 5.76 Å and all at 5.91 Å", "energy_meV_per_magnetic_atom": 0.6}]}, "structure": {"cell": {"a": 5.76, "c": 8.576}, "sites": [["K", "4d", 0, 0.5, 0.25], ["Na", "2a", 0, 0, 0], ["Mn", "2b", 0, 0, 0.5], ["F", "4e", 0, 0, 0.2573], ["F", "8h", 0.2712, 0.2712, 0]], "relaxed_in": "r²SCAN+U (U = 1.7 eV on Mn)", "starting_structure": "a calculated one from the Materials Project"}, "ground_state": {"method": "r²SCAN+U", "program": "dft", "energy_above_hull_meV_per_atom": 0}, "notes_on_the_results": {"notes": ["By their coarse meshes of k-points, the list's energies can be several meV off.", "The lowest orders that were compared lie within 1 meV per magnetic atom of each other, so in this method the crystal would order only below about 10 K, if at all, unless other pairs of spins couple more strongly.", "The magnetic order is undecided, since the lowest states are too close to rank with confidence. One of them has opposed spins and no net moment, and the values are for another.", "This is the lowest state found from four collinear starts. The list's distances and energies, per Mn, are from rougher runs with fewer k-points, on the structure relaxed from parallel spins. With the full k-points, and relaxed only where that promised a gain, the best other state lies within 0.1 meV per Mn of it. The gap depends on the order: in r²SCAN+U and on the same k-points, another state, with opposed spins and no net moment, has a gap that is 0.17 eV wider.", "The electrons with a U may settle in several states, and this is the lowest that a search found in this cell."]}}